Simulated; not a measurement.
{"formula": "YAg4Au", "space_group": "F-43m", "property": "relaxed structure and formation energy", "method": {"name": "r²SCAN", "program": "dft", "known_error": "On alloys and other crystals with few anions or none in our tests, it missed measured formation enthalpies by 0.05 eV per atom and volumes by 1.5% on average. Its competing phases and elements may have used any of our builds. Put on one zero, their energies agreed within 0.13 meV per atom in nine of ten, but about one magnetic run in fifty ended in another state."}, "notes": ["A learned potential took the relaxation's first steps, and DFT finished it. No distortion of lower symmetry was looked for, except any that an order of spins or orbitals brings, so the crystal may be unstable against one.", "The values with spin–orbit coupling rest on a further run, with no atom moved. All the others leave it out.", "The hull is built from a list of measured and predicted phases of these elements, in the same method. Most of those were relaxed by a learned potential and then loosely by DFT, which in a few left the potential's cell as it was.", "In our tests the cohesive energies of 22 transition metals missed by 0.4 eV per atom on average, and a compound carries its elements' errors in proportion.", "The states at the Fermi level are averaged over about 0.1 eV.", "The formation energy is relative to hcp Y (ferromagnetic in r²SCAN, unlike the real metal; the moments lower that metal by about 40 meV per Y atom), fcc Ag and fcc Au.", "Our list of phases has no other structure of this formula, so none was compared."], "structure": {"cell": {"a": 7.724}, "sites": [["Y", "4a", 0, 0, 0], ["Ag", "16e", 0.6246, 0.6246, 0.6246], ["Au", "4c", 0.25, 0.25, 0.25]], "relaxed_in": "r²SCAN", "before_relaxation": {"source": "a calculated one from the Alexandria database", "space_group": "F-43m", "cell": {"a": 7.807}, "sites": [["Y", "4a", 0, 0, 0], ["Ag", "16e", 0.6247, 0.6247, 0.6247], ["Au", "4c", 0.25, 0.25, 0.25]]}}, "values": {"formation_energy_eV_per_atom": -0.234, "energy_above_hull_meV_per_atom": 88, "cohesive_energy_eV_per_atom": 3.4, "band_gap_eV": 0.0, "states_at_fermi_level_per_eV_per_atom": 0.52, "unenhanced_sommerfeld_coefficient_mJ_per_K2_per_mol_of_atoms": 1.22, "density_g_per_cm3": 10.34, "volume_Å3_per_atom": 19.2, "magnetic_order": "none", "formation_energy_with_spin_orbit_eV_per_atom": -0.236, "band_gap_with_spin_orbit_eV": 0.0, "states_at_fermi_level_with_spin_orbit_per_eV_per_atom": 0.52, "dimensions_of_bonding": 3, "is_polar": false, "nearest_neighbours_Å": {"Ag–Ag": 2.72, "Ag–Au": 3.2, "Y–Ag": 3.2}, "neighbours": {"Y": "12 Ag at 3.20 Å and 4 Au at 3.34 Å", "Ag": "6 Ag (3 at 2.72 and 3 at 2.74 Å), 3 Au at 3.20 Å and 3 Y at 3.20 Å [icosahedron]", "Au": "12 Ag at 3.20 Å and 4 Y at 3.34 Å"}, "lowest_mixture_of_other_formulas": [{"formula": "Y14Ag51", "space_group": "P-6", "share_of_atoms": 0.387, "formation_energy_eV_per_atom": -0.239, "structure_is_from": "the Materials Project"}, {"formula": "Ag", "share_of_atoms": 0.363}, {"formula": "YAu2", "space_group": "I4/mmm", "share_of_atoms": 0.25, "formation_energy_eV_per_atom": -0.919, "structure_is_from": "the Materials Project"}], "energy_above_that_mixture_meV_per_atom": 88}, "notes_on_the_results": {"notes": ["No lower state came from starting with parallel or opposed spins."]}, "run_times": {"relaxation_and_ground_state": ["The learned potential PET-MAD, first guess at the structure, which DFT may not use (6 atoms): 12 s on 4 vCPUs (AMD EPYC).", "r²SCAN single point, 9 runs: from 11 s (6 atoms, 7×7×7 k-mesh, light settings) to 64 s (12 atoms, 216 k-points, spin-polarised, light settings) on 4 vCPUs (Intel Xeon), summing to 3.3 min.", "r²SCAN single point (12 atoms, 256 k-points, spin-polarised, light settings): 14 s on 16 vCPUs (Intel Xeon).", "r²SCAN relaxation (6 atoms, 7×7×7 k-mesh, 4 steps): 13 s on 4 vCPUs (Intel Xeon).", "r²SCAN single point with band energies (6 atoms, 7×7×7 k-mesh, bands at 72 k-points): 26 s on 4 vCPUs (Intel Xeon).", "r²SCAN single point with density of states (6 atoms, 6×6×6 k-mesh, 12×12×12 k-mesh for the density of states): 16 s on 4 vCPUs (Intel Xeon).", "r²SCAN+SOC single point with density of states (6 atoms, 6×6×6 k-mesh, 12×12×12 k-mesh for the density of states): 7 s on 16 vCPUs (AMD EPYC).", "Together these used 23 vCPU-minutes."]}}